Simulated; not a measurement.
{"formula": "La5RuIn", "space_group": "P4/mmm", "property": "plasma frequency and Fermi velocity", "method": {"name": "r²SCAN", "program": "The DFT code and BoltzTraP2 26.3.1", "known_error": "In our tests on 28 metals, its plasma frequencies missed the measured ones by 13% in the median and were mostly too high, most of all in the magnets Fe and FeSn, at 1.7 and 2.6 times the measured."}, "notes": ["BoltzTraP2 interpolated the bands from 600 irreducible k-points. The sums over the Fermi surface are at 300 K, without spin–orbit coupling. The plasma frequency is Drude's, unscreened. All electrons are taken to have one mean free path λ, which isn't calculated. Correlations that make electrons heavier are left out."], "values": {"plasma_frequency_eV": 3.3, "rms_fermi_velocity_1e5_m_per_s": 3.53, "resistivity_times_mean_free_path_1e-16_ohm_m2": 17.9, "lowest_plasma_frequency_eV": 3.17, "highest_plasma_frequency_eV": 3.36, "resistivity_times_mean_free_path_along_best_axis_1e-16_ohm_m2": 17.6, "resistivity_times_mean_free_path_along_worst_axis_1e-16_ohm_m2": 18.4}, "structure": {"cell": {"a": 5.077, "c": 8.353}, "sites": [["La", "1a", 0, 0, 0], ["La", "4i", 0, 0.5, 0.3031], ["Ru", "1b", 0, 0, 0.5], ["In", "1c", 0.5, 0.5, 0]], "relaxed_in": "r²SCAN", "starting_structure": "a calculated one from the Alexandria database"}, "ground_state": {"method": "r²SCAN", "program": "dft", "energy_above_hull_meV_per_atom": 78, "magnetic_order": "none"}, "notes_on_the_results": {"notes": ["The plasma frequency is 3.36 eV in the ab plane and 3.17 along c, with a root mean square of 3.30. On their own k-mesh, these sums have 1.03 states per eV and atom at the Fermi level.", "The resistivity times λ is 17.6 × 10⁻¹⁶ Ω m² in the ab plane and 18.4 along c, with a harmonic mean of 17.9."]}, "run_times": {"this_property": ["r²SCAN single point with band energies, 2 runs (7 atoms, 192 k-points): 16 s (bands at 50 k-points) and 18 s (bands at 105 k-points) on 4 vCPUs (AMD EPYC).", "r²SCAN single point with band energies, 5 runs (7 atoms, 192 k-points): from 10 s (bands at 250 k-points) to 20 s (bands at 600 k-points) on 16 vCPUs (AMD EPYC), summing to 72 s.", "BoltzTraP2, band interpolation and Boltzmann transport, 4 runs (7 atoms, 7 bands): from 3 s (50 irreducible k-points) to 5 s (600 irreducible k-points) on 4 vCPUs (Intel Xeon), summing to 14 s.", "Together these used 22 vCPU-minutes."]}}